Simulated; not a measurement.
{"formula": "C22H18Cl2N2Pd", "space_group": "P-1", "property": "effective masses", "method": {"name": "r²SCAN+rVV10 without spin–orbit coupling or phonons, as the bare bands' conductivity masses, averaged over each edge's carriers at 300 K", "program": "The DFT code and BoltzTraP2 26.3.1"}, "notes": ["A carrier's mass is the harmonic mean over directions.", "The distance to the next band is the least at one k-point, among the states within 0.1 eV of the edge.", "A density-of-states mass gives the effective density of states at 300 K, and can lie under the conductivity mass where a band isn't parabolic.", "Values are capped at 50 mₑ. A heavier mass is only rough, and the interpolation's noise can make it far too light.", "Coordinates of k are in the reciprocal axes of the conventional cell.", "The remaining notes are on the crystal's structure and ground state.", "In a crystal of molecules, the gap in r²SCAN+rVV10 was typically 35 to 45% narrower than by G₀W₀ in our tests."], "values": {"electron_mass_mₑ": 14, "electron_masses_by_direction_mₑ": {"at 3° from [1−10]": 7.8, "at 10° from [101]": 20, "at 9° from [11−1]": 31}, "electron_density_of_states_mass_mₑ": 10, "effective_density_of_conduction_states_at_300_K_per_cm3": 8e+20, "conduction_bottom_at": "near k = (−0.26, 0.25, 0.49)", "distance_to_the_next_conduction_band_eV": 0.18, "hole_mass_mₑ": 36, "hole_masses_by_direction_mₑ": {"at 21° from b": 20, "along [01−1]": 35, "at 6° from the normal to the bc plane": "over 50"}, "hole_density_of_states_mass_mₑ": 13, "effective_density_of_valence_states_at_300_K_per_cm3": 1.1e+21, "valence_top_at": "zone-boundary point k = (0.5, 0.5, 0.5)", "distance_to_the_next_valence_band_eV": 0.21}, "structure": {"cell": {"a": 6.476, "b": 6.981, "c": 10.695, "alpha": 72.93, "beta": 88.46, "gamma": 76.5}, "sites": [["N", "2i", 0.2397, 0.7626, 0.0937], ["H", "2i", 0.0439, 0.8768, 0.4126], ["H", "2i", 0.0102, 0.3401, 0.3647], ["H", "2i", 0.0463, 0.6559, 0.2408], ["H", "2i", 0.2426, 0.0004, 0.7568], ["H", "2i", 0.241, 0.4237, 0.9307], ["H", "2i", 0.2975, 0.6728, 0.7204], ["H", "2i", 0.3527, 0.6956, 0.5145], ["H", "2i", 0.4044, 0.9172, 0.2951], ["H", "2i", 0.4536, 0.8564, 0.9546], ["Pd", "1a", 0, 0, 0], ["C", "2i", 0.1065, 0.1658, 0.5643], ["C", "2i", 0.1368, 0.2877, 0.4399], ["C", "2i", 0.2067, 0.6299, 0.207], ["C", "2i", 0.2701, 0.094, 0.6601], ["C", "2i", 0.3326, 0.3383, 0.4099], ["C", "2i", 0.3699, 0.4716, 0.2807], ["C", "2i", 0.3953, 0.4102, 0.8879], ["C", "2i", 0.4282, 0.5477, 0.7707], ["C", "2i", 0.435, 0.7452, 0.0466], ["C", "2i", 0.4662, 0.1414, 0.6311], ["C", "2i", 0.4965, 0.2626, 0.507], ["Cl", "2i", 0.0774, 0.1861, 0.1324]], "relaxed_in": "r²SCAN+rVV10", "starting_structure": "a measured one from the Crystallography Open Database"}, "ground_state": {"method": "r²SCAN+rVV10", "program": "dft", "energy_above_hull_meV_per_atom": 199, "magnetic_order": "none"}, "notes_on_the_results": {"notes": ["Holes, whose edge lies at the zone-boundary point k = (0.5, 0.5, 0.5): 20.1 mₑ at 21° from b, 35.3 along [01−1] and 160 at 6° from the normal to the bc plane, with a harmonic mean of 35.6. Their density-of-states mass, with all bands and valleys, is 12.7 mₑ. At the edge's own wavevector, the next band lies 0.27 eV lower. Among the states within 0.1 eV of the edge, that vertical distance falls to about 0.21 eV.", "The remaining notes are on the crystal's structure and ground state.", "Its volume ends 5% smaller than in the measured structure from which it began. The calculation leaves out thermal and zero-point expansion."], "on_the_method": {"known_error": "We have no test on crystals of molecules or on bands as narrow as its electrons' and holes', whose masses depend strongly on the functional, and whose real carriers often hop as small polarons."}}, "run_times": {"this_property": ["r²SCAN+rVV10 single point with band energies, 5 runs (45 atoms, 24 k-points): from 7 s (bands at 1 k-point) to 38 s (bands at 320 k-points) on 16 vCPUs, summing to 94 s.", "BoltzTraP2, band interpolation and Boltzmann transport (45 atoms, 6 bands, 253 irreducible k-points): 2 s on 4 vCPUs (AMD EPYC).", "Together these used 25 vCPU-minutes."]}}